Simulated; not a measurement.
{"formula": "Y2MnNi3P4", "space_group": "P-4m2", "property": "Bader charges", "method": {"name": "r²SCAN, with Bader's analysis of the density", "program": "our DFT code", "known_error": "In our tests on over 100 crystals, our DFT code's and VASP's mean charges of an element differed by 0.01 e in the median, and by about 0.3 e at most, in perchlorates, where our DFT code's match a calculation with all the electrons."}, "notes": ["Sites are numbered by element in the order of the structure's list, and are given only where an element's atoms differ by 0.05 e or more.", "A Bader charge is not an oxidation state: in a salt it's usually smaller, and in an alloy it also counts how the atoms share the space.", "Our own script averages the atoms' charges, and gives any maximum of the density on a bond between two like atoms of a non-metal or metalloid to those atoms.", "Electrons between the atoms, as in an electride, count as an atom's unless the density has a maximum there.", "The remaining notes are on the crystal's structure and ground state.", "r²SCAN can give a metal moments that are too large, or that the real one lacks, and can choose the wrong order."], "values": {"mean_charges_e": {"Y": 1.77, "Mn": 0.63, "Ni": -0.16, "P": -0.92}, "charges_of_unlike_sites_e": {"P1": -0.61, "P2": -0.6, "P3": -1.24}, "mean_basin_volumes_Å3": {"Y": 14.2, "Mn": 11.6, "Ni": 12.2, "P": 17.5}}, "structure": {"cell": {"a": 3.985, "c": 9.243}, "sites": [["Y", "2g", 0, 0.5, 0.2617], ["Mn", "1a", 0, 0, 0], ["Ni", "1b", 0.5, 0.5, 0], ["Ni", "2g", 0, 0.5, 0.6125], ["P", "1c", 0.5, 0.5, 0.5], ["P", "1d", 0, 0, 0.5], ["P", "2g", 0, 0.5, 0.8608]], "relaxed_in": "r²SCAN", "starting_structure": "a calculated one from the Alexandria database"}, "ground_state": {"method": "r²SCAN", "program": "our DFT code", "energy_above_hull_meV_per_atom": 87, "magnetic_order": "antiferromagnetic"}, "run_times": {"this_property": ["Our DFT code, r²SCAN single point with Bader charges (20 atoms, 400 k-points, spin-polarised): 73 s on 16 vCPUs (AMD EPYC)."]}}